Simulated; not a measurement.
{"formula": "BaWN3", "space_group": "P1", "property": "effective masses", "method": {"name": "r²SCAN without spin–orbit coupling or phonons, as the bare bands' conductivity masses, averaged over each edge's carriers at 300 K", "program": "The DFT code and BoltzTraP2 26.3.1", "known_error": "In our tests against HSE06 with spin–orbit coupling, r²SCAN's mean masses were 8% off for the electrons of 12 semiconductors and 13% off for the holes of nine, which were mostly too light."}, "notes": ["A carrier's mass is the harmonic mean over directions.", "The distance to the next band is the least at one k-point, among the states within 0.1 eV of the edge.", "Spin–orbit coupling on its heavy atoms can change the masses markedly.", "Coordinates of k are in the reciprocal axes of the conventional cell.", "The remaining notes are on the crystal's structure and ground state.", "The gap in r²SCAN is typically 20 to 30% too narrow, by our tests."], "caution": "Some of these results are doubtful; see the notes after them.", "structure": {"cell": {"a": 3.722, "b": 6.61, "c": 6.881, "alpha": 111.93, "beta": 95.76, "gamma": 91.08}, "sites": [["Ba", "1a", 0, 0, 0], ["Ba", "1a", 0.0499, 0.5378, 0.4755], ["W", "1a", 0.4686, 0.5105, 0.9917], ["W", "1a", 0.5409, 0.0359, 0.4859], ["N", "1a", 0.0641, 0.0992, 0.4343], ["N", "1a", 0.505, 0.3424, 0.1423], ["N", "1a", 0.5158, 0.8004, 0.1824], ["N", "1a", 0.5461, 0.8783, 0.6452], ["N", "1a", 0.6443, 0.3697, 0.6987], ["N", "1a", 0.942, 0.4842, 0.8613]], "relaxed_in": "r²SCAN", "starting_structure": "a calculated one from the Alexandria database"}, "values": {"electron_mass_mₑ": 1.4, "electron_masses_by_direction_mₑ": {"at 3° from a": 0.61, "at 9° from [011]": 2.4, "at 11° from [01−1]": 28}, "electron_density_of_states_mass_mₑ": 3.3, "effective_density_of_conduction_states_at_300_K_per_cm3": 1.5e+20, "conduction_bottom_at": "Γ", "distance_to_the_next_conduction_band_eV": 1.12, "hole_mass_mₑ": 1.3, "hole_masses_by_direction_mₑ": {"at 19° from [111]": 0.86, "at 7° from [1−11]": 0.98, "at 26° from [1−1−1]": 6.2}, "hole_density_of_states_mass_mₑ": 2.3, "effective_density_of_valence_states_at_300_K_per_cm3": 8.8e+19, "valence_top_at": "zone-boundary point k = (0.5, 0.5, −0.5)", "distance_to_the_next_valence_band_eV": 0.68}, "ground_state": {"method": "r²SCAN", "program": "dft", "energy_above_hull_meV_per_atom": 45, "magnetic_order": "none"}, "notes_on_the_results": {"notes": ["With spin–orbit coupling the conduction bottom is at a point near k = (0, −0.18, 0.02), so the electrons' masses may differ from these.", "The remaining notes are on the crystal's structure and ground state.", "Another structure of this formula, one from the Materials Project in space group P2_1/c, lies 8 meV per atom below the crystal."]}, "run_times": {"this_property": ["r²SCAN single point with band energies, 5 runs (10 atoms, 54 k-points): from 9 s (bands at 265 k-points) to 12 s (bands at 320 k-points) on 16 vCPUs (AMD EPYC), summing to 53 s.", "r²SCAN single point with band energies (10 atoms, 54 k-points, bands at 1 k-point): 5 s on 4 vCPUs (AMD EPYC).", "BoltzTraP2, band interpolation and Boltzmann transport (10 atoms, 2 bands, 710 irreducible k-points): 16 s on 4 vCPUs (AMD EPYC).", "Together these used 16 vCPU-minutes."]}}